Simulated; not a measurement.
{"formula": "C17H13ClFNO3", "space_group": "P-1", "property": "band gap", "method": {"name": "HSE06, without phonons or spin–orbit coupling, but for the values that name the coupling", "program": "dft", "known_error": ""}, "notes": ["Coordinates of k are in the reciprocal axes of the conventional cell."], "values": {"band_gap_eV": 2.89, "gap_type": "indirect", "valence_top_at": "Γ", "conduction_bottom_at": "zone-boundary point k = (0, 0.5, −0.5)", "least_direct_gap_eV": 2.92, "least_direct_gap_at": "zone-boundary point k = (0, 0.5, −0.5)", "band_gap_with_spin_orbit_eV": 2.89}, "structure": {"cell": {"a": 9.053, "b": 9.253, "c": 10.009, "alpha": 99.59, "beta": 101.59, "gamma": 112.79}, "sites": [["C", "2i", 0.0183, 0.3365, 0.3836], ["C", "2i", 0.0391, 0.4335, 0.2907], ["C", "2i", 0.1361, 0.3937, 0.5148], ["C", "2i", 0.1305, 0.2295, 0.9258], ["C", "2i", 0.1758, 0.5869, 0.3278], ["C", "2i", 0.1988, 0.1133, 0.8667], ["C", "2i", 0.2703, 0.0467, 0.4431], ["C", "2i", 0.2746, 0.5441, 0.5537], ["C", "2i", 0.2712, 0.3927, 0.0198], ["C", "2i", 0.293, 0.6405, 0.4596], ["C", "2i", 0.2937, 0.9499, 0.3642], ["C", "2i", 0.2984, 0.0724, 0.9853], ["C", "2i", 0.3196, 0.8323, 0.2672], ["C", "2i", 0.3947, 0.3629, 0.1186], ["C", "2i", 0.4055, 0.2208, 0.1036], ["C", "2i", 0.4602, 0.7634, 0.7744], ["C", "2i", 0.4798, 0.5205, 0.7474], ["H", "2i", 0.0513, 0.1739, 0.9901], ["H", "2i", 0.0918, 0.7783, 0.6428], ["H", "2i", 0.0518, 0.2499, 0.8403], ["H", "2i", 0.0955, 0.0015, 0.795], ["H", "2i", 0.2228, 0.466, 0.0781], ["H", "2i", 0.2127, 0.9819, 0.0259], ["H", "2i", 0.2553, 0.135, 0.5157], ["H", "2i", 0.2802, 0.1694, 0.8042], ["H", "2i", 0.3203, 0.8635, 0.167], ["H", "2i", 0.3336, 0.4666, 0.9549], ["H", "2i", 0.401, 0.7573, 0.4917], ["H", "2i", 0.3731, 0.0162, 0.9457], ["H", "2i", 0.44, 0.831, 0.3102], ["O", "2i", 0.1855, 0.6716, 0.2294], ["O", "2i", 0.4119, 0.8644, 0.7511], ["O", "2i", 0.4549, 0.3821, 0.6956], ["N", "2i", 0.3941, 0.6032, 0.6874], ["Cl", "2i", 0.1065, 0.6315, 0.8737], ["F", "2i", 0.1122, 0.304, 0.6081]], "relaxed_in": "r²SCAN+rVV10", "starting_structure": "a measured one from the Crystallography Open Database"}, "ground_state": {"method": "r²SCAN+rVV10", "program": "dft", "energy_above_hull_meV_per_atom": 336, "band_gap_eV": 2.0, "magnetic_order": "none"}, "notes_on_the_results": {"notes": ["Spin–orbit coupling doesn't change the gap in r²SCAN on this structure, and so is taken not to change HSE06's.", "The remaining notes are on the crystal's structure and ground state.", "Its volume ends 7% smaller than in the measured structure from which it began. The calculation leaves out thermal and zero-point expansion."]}, "run_times": {"this_property": ["HSE06 single point with band energies (72 atoms, 12 k-points, bands at 4 k-points): 47 s on 32 vCPUs (Intel Xeon).", "r²SCAN single point, 2 runs (72 atoms): 11 s (18 k-points) and 27 s (60 k-points) on 16 vCPUs (AMD EPYC).", "r²SCAN single point with band energies, 2 runs (72 atoms, 18 k-points): 15 s (bands at 15 k-points) and 30 s (bands at 69 k-points) on 16 vCPUs (AMD EPYC).", "r²SCAN+SOC single point with band energies (72 atoms, 18 k-points, with a search for the band edges over many further k-points): 29 s on 16 vCPUs (AMD EPYC).", "Together these used 55 vCPU-minutes.", "Of these, the runs added for a study of the band edges with spin–orbit coupling (methods run: r²SCAN, r²SCAN+SOC) used 30 vCPU-minutes.", "A calculation may also rest on runs that weren't added for it."]}}